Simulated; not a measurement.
{"formula": "ScTa2Fe3", "space_group": "P4/mmm", "property": "relaxed structure and formation energy", "method": {"name": "r²SCAN", "program": "dft", "known_error": "On magnetic metals in our tests, it missed measured formation enthalpies by 0.08 eV per atom and volumes by 2% on average. Its competing phases and elements may have used any of our builds. Put on one zero, their energies agreed within 0.13 meV per atom in nine of ten, but about one magnetic run in fifty ended in another state."}, "notes": ["A learned potential took the relaxation's first steps, and DFT finished it. No distortion of lower symmetry was looked for, except any that an order of spins or orbitals brings, so the crystal may be unstable against one.", "The values with spin–orbit coupling rest on a further run, with no atom moved and the spins started along c. All the others leave it out.", "The hull is built from a list of measured and predicted phases of these elements, in the same method. Most of those were relaxed by a learned potential and then loosely by DFT, which in a few left the potential's cell as it was.", "In our tests the cohesive energies of 22 transition metals missed by 0.4 eV per atom on average, and a compound carries its elements' errors in proportion.", "The states at the Fermi level are averaged over about 0.1 eV.", "A label such as Fe1 counts that element's sites, in the structure's order.", "The formation energy is relative to hcp Sc (ferromagnetic in r²SCAN, unlike the real metal; the moments lower that metal by about 40 meV per Sc atom), bcc Ta and ferromagnetic bcc Fe.", "Our list of phases has no other structure of this formula, so none was compared.", "r²SCAN puts the magnetic metals Cr, Fe and Co too low in energy beside many of their compounds, so one that has been made can seem unstable, most of all where that element is among its competing phases. In our tests, the formation energies of CoSb, Co₂P, Zr₂Co, HfCo₂, FeGe, FeSi and Cr₃Si lay about 0.1 to 0.2 eV per atom above measured ones, but those of Pt's alloys with Cr or Fe (CrPt₃, FePt, FePt₃ and Fe₃Pt) lay about as far below.", "r²SCAN can give a metal moments that are too large, or that the real one lacks, and can choose the wrong order."], "caution": "Some of these results are doubtful; see the notes after them.", "structure": {"cell": {"a": 3.055, "c": 9.435}, "sites": [["Sc", "1a", 0, 0, 0], ["Ta", "2g", 0, 0, 0.3338], ["Fe", "1d", 0.5, 0.5, 0.5], ["Fe", "2h", 0.5, 0.5, 0.1868]], "relaxed_in": "r²SCAN", "before_relaxation": {"source": "a calculated one from the Alexandria database", "space_group": "P4/mmm", "cell": {"a": 3.064, "c": 9.34}, "sites": [["Sc", "1a", 0, 0, 0], ["Ta", "2g", 0, 0, 0.3336], ["Fe", "1d", 0.5, 0.5, 0.5], ["Fe", "2h", 0.5, 0.5, 0.1835]]}}, "values": {"formation_energy_eV_per_atom": -0.044, "energy_above_hull_meV_per_atom": 75, "cohesive_energy_eV_per_atom": 5.7, "band_gap_eV": 0.0, "states_at_fermi_level_per_eV_per_atom": 0.51, "unenhanced_sommerfeld_coefficient_mJ_per_K2_per_mol_of_atoms": 1.2, "density_g_per_cm3": 10.83, "volume_Å3_per_atom": 14.68, "magnetic_order": "antiferromagnetic", "kind_of_order_is_decided_in_this_method": true, "net_moment_μB_per_formula_unit": 0.0, "formation_energy_with_spin_orbit_eV_per_atom": -0.053, "band_gap_with_spin_orbit_eV": 0.0, "states_at_fermi_level_with_spin_orbit_per_eV_per_atom": 0.5, "dimensions_of_bonding": 3, "is_polar": false, "nearest_neighbours_Å": {"Ta–Fe": 2.57, "Sc–Fe": 2.79}, "neighbours": {"Sc": "8 Fe at 2.79 Å, 4 Sc at 3.06 Å and 2 Ta at 3.15 Å", "Ta": "8 Fe (4 at 2.57 and 4 at 2.67 Å), 5 Ta (4 at 3.06 and 1 at 3.14 Å) and 1 Sc at 3.15 Å", "Fe1": "8 Ta at 2.67 Å and 6 Fe (2 at 2.95 and 4 at 3.06 Å)", "Fe2": "4 Ta at 2.57 Å, 4 Sc at 2.79 Å and 5 Fe (1 at 2.95 and 4 at 3.06 Å)"}, "lowest_mixture_of_other_formulas": [{"formula": "Sc3TaFe8", "space_group": "R3m", "share_of_atoms": 0.667, "formation_energy_eV_per_atom": -0.159, "structure_is_from": "Alexandria"}, {"formula": "Ta", "space_group": "P-42_1m", "share_of_atoms": 0.213, "formation_energy_eV_per_atom": -0.01, "lies_below_the_elements_reference": true, "structure_is_from": "the Materials Project"}, {"formula": "Ta7Fe6", "space_group": "R-3m", "share_of_atoms": 0.12, "formation_energy_eV_per_atom": -0.089, "structure_is_from": "the Materials Project"}], "energy_above_that_mixture_meV_per_atom": 75}, "notes_on_the_results": {"notes": ["The relaxed crystal is itself among the listed phases, one from Alexandria.", "In its magnetic order, a distortion strains the crystal by up to 1.0%, which is averaged out in the structure that is given."]}, "run_times": {"relaxation_and_ground_state": ["The learned potential PET-OMat, first guess at the structure, which DFT may not use (6 atoms): 7 s on 4 vCPUs (AMD EPYC).", "r²SCAN single point, 20 runs: from 6 s (6 atoms, 486 k-points, light settings) to 39 s (12 atoms, 294 k-points, spin-polarised, light settings) on 4 vCPUs (AMD EPYC), summing to 5.7 min.", "r²SCAN single point, 7 runs (12 atoms, spin-polarised): from 10 s (300 k-points, light settings) to 24 s (512 k-points) on 16 vCPUs (AMD EPYC), summing to 1.8 min.", "r²SCAN relaxation, 10 runs (spin-polarised): from 12 s (6 atoms, 432 k-points, 6 steps) to 39 s (12 atoms, 512 k-points, 4 steps) on 16 vCPUs (AMD EPYC), summing to 3.2 min.", "r²SCAN single point, 5 runs (spin-polarised, light settings): from 24 s (6 atoms, 486 k-points) to 1.9 min (12 atoms, 243 k-points) on 4 vCPUs (AMD EPYC), summing to 3.6 min.", "r²SCAN single point with band energies (12 atoms, 512 k-points, bands at 240 k-points, spin-polarised): 28 s on 16 vCPUs (AMD EPYC).", "r²SCAN single point with density of states (12 atoms, 150 k-points, 1,200-point k-mesh for the density of states, spin-polarised): 19 s on 16 vCPUs (AMD EPYC).", "r²SCAN+SOC single point with density of states (12 atoms, 150 k-points, 1,200-point k-mesh for the density of states): 90 s on 16 vCPUs (AMD EPYC).", "Together these used 2.6 vCPU-hours."]}}